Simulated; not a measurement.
{"step": "Ta(N(CH3)2)2(NH3)* → Ta(N(CH3)2)2* + NH3*", "face": "ε-TaN(10-11)", "about": "Part of a network of reactions for the thermal atomic layer deposition of TaN on itself. The slab was cut from the crystal at rev-vdW-DF2's lattice (a = 5.210, c = 2.913 Å), and is 9.2 Å thick, with its lowest 58% of atoms held and N outermost. In rev-vdW-DF2 it had the lowest surface energy of 12 endings with the film's own formula, of 4 low-index faces that aren't polar, each in its smallest cell. In rev-vdW-DF2's tests of this slab with Cl, CO and an adatom, a finer k-mesh than the energies' moved an energy of adsorption by up to 0.02 eV (0.7%), a wider cell (where the site was the same) by 0.006 eV (0.3%), and more held layers by 0.03 eV (1.1%), where the percentages are of those energies' mean size. Vibrations are taken on a rigid slab, so by the reduced mass the stretch of a bond to one of its N, other than H's, can be a quarter or more too low. The film is taken to be this form of the crystal, though it may grow in another, or be amorphous.", "method": "Plane-wave PAW DFT in our DFT code. rev-vdW-DF2 made the structures and vibrations, from starts that learned potentials proposed, and r²SCAN+rVV10, optB88-vdW and RPBE are single points on those structures. optB88-vdW is close kin to rev-vdW-DF2, so their agreement shows little, and RPBE has no dispersion, so it binds large fragments too weakly. A star marks what is adsorbed. Each fragment is alone in its cell on a clean face, where a film that grows is crowded and rough. Energies are electronic, with no zero-point energy unless they say so. The slab is Ta48N48, with its lowest 56 atoms held, in a cell of 1.12 nm² by 25 Å, with a dipole correction. Its k-mesh is 2×2 shifted for structures and 3×3 shifted for energies, which are extrapolated from a Gaussian smearing of 0.2 eV. Each energy had a search for lower electronic states. rev-vdW-DF2's also tested for a magnet, and the other methods have spin only where it found one. Wavenumbers are with the slab held still, so by the reduced mass the stretch of a bond to one of its atoms is too low, by up to about half where that atom is much the lighter. Reactants and products are each at their lowest found, and apart, from runs that aren't among those timed here. Atoms count as bonded within 1.22 times the sum of their covalent radii plus 0.1 Å, and hollows of different stacking aren't told apart.", "search": "The learned potential PET-MAD began 18 scans and 40 guesses with the bonds half made, and refined the lowest, which it also tried at 24 other places. Another learned potential climbed from 32 copies of the lowest tops. DFT tried 2 of the lowest paths, and a lower one may exist. Moves between sites and conformers are taken to be faster than the step. One calculator jumped between all these structures, which is the likely cause of any warning on its trajectory's energy.", "known_errors": ["Against 15 barriers of small molecules on Ru, Rh, Ir and NiAl, derived from measurements (three are those of functionals that match molecular beams, one of them RPBE), the mean absolute error was 0.41 eV (46% of the mean size) in rev-vdW-DF2, 0.50 (55%) in r²SCAN+rVV10, 0.35 (39%) in optB88-vdW and 0.16 (18%) in RPBE. On average rev-vdW-DF2 put the 7 from the gas 0.56 eV (77%) too low, the 5 splittings on the surface 0.29 eV (31%) too low and the 3 recombinations 0.28 eV (22%) too high. In rev-vdW-DF2, 29 differences between them of over 0.2 eV (0.87 on average) were 58% off, and 86% had the right sign. So rev-vdW-DF2 missed our pass mark (0.2 eV and 25%, with differences under 50% off and 85% right in sign). RPBE met it. Trends between faces are barely tested. No measured case had a halogen, a precursor or a large ligand, or was on Mo or a silicide.", "In all 26 whole reactions that were checked against tabulated enthalpies (of metal halides, carbonyls and RuO₄), all four methods put the way from the gaseous precursor to the film too far uphill, by a mean 1.6 to 1.9 eV a molecule (47% to 57% of the mean size). Their spread doesn't show this error, and how it's shared among the steps is unknown.", "A random 162 steps were searched again on PET-MAD alone, about three times as hard and from another seed. In rev-vdW-DF2 its top was over 0.1 eV lower (about 14% of a typical barrier) in 24, and that much higher in 11. Only 10 of the lower ones were converged saddles that lead to the products, and those were at most 0.5 eV lower.", "As a test of the program alone, VASP made r²SCAN+rVV10 single points on the same structures for 1099 steps of smaller fragments without spin. Its barriers differed from our DFT code's by a mean 0.004 eV (0.6% of their mean size), and by at most 0.03."], "outcome": "The top is a saddle that was converged on DFT's forces, with a negative curvature along its mode. DFT relaxations from its two sides gave the structures before and after it. Those could stop at 0.05 eV/Å, so either may be a shelf and no true minimum.", "top_above_the_reactants_eV": {"rev-vdW-DF2": 0.74, "r²SCAN+rVV10": 0.82, "optB88-vdW": 0.69, "RPBE": 0.47, "range": "0.35 eV, 51% of their mean size (0.13 eV without RPBE)"}, "reaction_energy_eV": {"rev-vdW-DF2": -0.5, "r²SCAN+rVV10": -0.53, "optB88-vdW": -0.47, "RPBE": -0.95, "range": "0.48 eV, 78% of their mean size (0.06 eV without RPBE)", "signs": "agree"}, "rates": {"about": "By transition-state theory, at kT/h over the highest in free energy of the top and the two sides, with no tunnelling, diffusion or count of equivalent paths. Where two fragments meet, a constant is per site, and is to be multiplied by both coverages. The adsorbate's atoms vibrate harmonically on a rigid slab, with imaginary modes and those under 50 cm⁻¹ raised to that, which understates the entropy of what is loosely bound.", "°C": [200, 300, 400], "forward": {"rev-vdW-DF2_zero_point_change_to_the_top_eV": -0.07, "rev-vdW-DF2_prefactor_over_the_top_at_300_°C_per_s": "1.1e+14", "log10_rate_constant_per_s": {"rev-vdW-DF2": [6.8, 8.1, 9.1], "r²SCAN+rVV10": [5.9, 7.4, 8.5], "optB88-vdW": [7.2, 8.5, 9.4], "RPBE": [9.6, 10.5, 11.1], "range": [3.7, 3.1, 2.6], "range_without_RPBE": [1.3, 1.1, 0.9]}}, "backward": {"rev-vdW-DF2_zero_point_change_to_the_top_eV": -0.06, "rev-vdW-DF2_prefactor_over_the_top_at_300_°C_per_s": "2.8e+12", "log10_rate_constant_per_s": {"rev-vdW-DF2": [-0.2, 2.1, 3.7], "r²SCAN+rVV10": [-1.4, 1.0, 2.8], "optB88-vdW": [0.6, 2.7, 4.2], "RPBE": [-2.2, 0.4, 2.3], "range": [2.8, 2.3, 1.9], "range_without_RPBE": [2.0, 1.7, 1.4]}}}, "in_rev-vdW-DF2": {"apart": {"Ta(N(CH3)2)2(NH3)*": "Ta to 1 N and 4 Ta; N to 1 Ta (×2)", "Ta(N(CH3)2)2*": "Ta to 2 N and 4 Ta; N to 1 Ta", "NH3*": "N to 1 Ta"}, "along_the_path": {"before": {"eV_against_the_top_on_the_structures_mesh": -0.74, "parting_Ta1–N20_Å": 2.25, "bonded": "Ta to 1 N and 4 Ta; N to 1 Ta (×2)"}, "top": {"eV_against_the_top_on_the_structures_mesh": 0.0, "parting_Ta1–N20_Å": 3.57, "bonded": "Ta to 1 N and 4 Ta; N to 1 Ta (×2)"}, "after": {"eV_against_the_top_on_the_structures_mesh": -1.01, "parting_Ta1–N20_Å": 4.61, "bonded": "Ta to 1 N and 4 Ta; N to 1 Ta (×3)"}}, "at_the_top": {"bonds_to_the_slab_Å": {"Ta1–N(s)": [2.26], "Ta1–Ta(s)": [2.73, 2.9, 2.94, 3.05], "N6–Ta(s)": [2.2], "N15–Ta(s)": [2.22]}, "own_bonds_Å": {"Ta1–C2": 2.6, "Ta1–H4": 2.16, "C2–H4": 1.15, "Ta1–N6": 2.18, "C2–N6": 1.47, "N6–C7": 1.48, "Ta1–N15": 2.22, "C11–N15": 1.48, "N15–C16": 1.48}, "bader_charge_e": -0.2, "bader_charges_e": {"Ta1": 0.97, "C2": 0.26, "N6": -1.18, "C7": 0.3, "C11": 0.28, "N15": -1.19, "C16": 0.3, "N20": -1.08}, "work_function_eV": {"clean": 4.28, "with_it": 3.24}, "d_band_centre_of_the_bonded_atoms_when_clean_eV": 0.9, "largest_move_of_a_slab_atom_Å": 0.22, "wavenumbers_cm-1": "106i 63 81 90 100 104 116 128 137 143 148 165 177 196 227 234 265 272 284 292 301 313 401 408 415 486 505 870 888 895 1002 1013 1072 1074 1089 1097 1120 1126 1167 1194 1316 1378 1391 1404 1416 1418 1425 1429 1435 1441 1446 1509 1565 1584 2502 2866 2874 2898 2918 2937 2949 2951 3013 3021 3027 3063 3301 3439 3493", "structure_Å": "Ta1 0.00 0.00 1.15; C2 -1.46 1.76 2.37; H3 -1.43 2.02 3.44; H4 -1.68 0.64 2.35; H5 -2.34 2.20 1.87; N6 -0.19 2.10 1.71; C7 0.79 2.63 2.69; H8 0.43 3.60 3.08; H9 1.75 2.79 2.20; H10 0.92 1.94 3.54; C11 0.36 -2.70 2.62; H12 1.39 -2.61 2.25; H13 0.30 -2.23 3.62; H14 0.13 -3.78 2.74; N15 -0.59 -2.07 1.68; C16 -1.94 -2.25 2.24; H17 -2.19 -3.32 2.35; H18 -2.70 -1.80 1.59; H19 -2.01 -1.78 3.24; N20 3.37 0.15 2.29; H21 3.13 0.11 1.30; H22 3.99 0.95 2.46; H23 3.86 -0.71 2.55; Ta(s) 1.19 0.14 -1.31; Ta(s) -2.17 0.09 -0.77; Ta(s) -0.17 -2.45 -0.47; Ta(s) -0.09 2.61 -0.42; N(s) 1.51 -1.35 0.15"}}, "run_times": ["a search for a fragment's poses with the learned potential PET-MAD (119 atoms): 1,361 s on 16 vCPUs (AMD EPYC).", "a search for a step's saddles with the learned potential PET-MAD (119 atoms): 1,340 s on 16 vCPUs (Intel Xeon).", "rev-vdW-DF2 search for a saddle and its ends in our DFT code, with the learned potential PET-MAD choosing the steps (119 atoms): 3,508 s on 16 vCPUs (Intel Xeon).", "rev-vdW-DF2 relaxation of a slab in our DFT code (96 atoms): 72 s on 16 vCPUs (AMD EPYC).", "rev-vdW-DF2 single point on a slab in our DFT code, with a search for lower electronic states, 3 runs (96 to 119 atoms): 51 to 1,028 s each on 16 vCPUs (Intel Xeon).", "r²SCAN+rVV10 single point on a slab in our DFT code, with a search for lower electronic states, 2 runs (96 to 119 atoms): 514 to 782 s each on 16 vCPUs (Intel Xeon).", "optB88-vdW single point on a slab in our DFT code, with a search for lower electronic states, 2 runs (96 to 119 atoms): 78 to 103 s each on 16 vCPUs (AMD EPYC).", "RPBE single point on a slab in our DFT code, with a search for lower electronic states, 2 runs (96 to 119 atoms): 112 to 153 s each on 16 vCPUs (Intel Xeon).", "searches for saddles and their ends with a learned potential, and not DFT (119 atoms): 47 s on one shared H100.", "rev-vdW-DF2 force constants of an adsorbate by finite differences in our DFT code, 4 runs (119 atoms): 2,099 to 3,219 s each on 16 vCPUs (Intel Xeon)."]}